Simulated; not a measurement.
{"formula": "Cu2BeSiTe4", "space_group": "I-42m", "property": "point defect", "of": {"defect": "Si vacancy"}, "method": {"name": "HSE06 supercell at one k-point, with the atoms held where r²SCAN+rVV10 left them after a search in PBEsol, and corrected for its size", "program": "VASP 6.6.1, with our DFT code for the band gap and the permittivities, our DFT code for the step to the valence-band top, and pydefect 0.10.1 for the correction", "known_error": "This sort of defect wasn't checked systematically, but donors' levels deeper than 0.1 eV were 0.3 eV from measured ones on average, and anion vacancies' 0.5 eV. Any check of this hybrid's levels against measurement, here or in the notes, used r²SCAN's step from the supercell's highest filled level to the valence-band top. None was repeated with the hybrid's own step, which is used here. That step is calculated in our DFT code, and is taken to be the same in VASP."}, "notes": ["Charges from +2 to −4 were calculated, in a supercell of 48 atoms whose images lie 10.9 Å apart. There, at one mean-value k-point, away from Γ, VASP relaxed 43 defect structures with PBEsol, and then, with r²SCAN+rVV10, the best at each charge that the defect held. A relaxation stops, often at its first step in the second functional, once it is predicted to gain under 4 meV more in the first or 8 meV in the second, and that gain is counted. One that runs out of steps may have up to 50 meV left. The size correction (after Kumagai and Oba) uses a static permittivity of 11.9 to 12.0 by axis.", "The remaining notes are on the crystal's structure and ground state.", "The ground state's two gaps alone don't show whether spin–orbit coupling has inverted the bands.", "r²SCAN+rVV10 puts Cu's and Ag's filled d levels too high, so such a compound's gap is typically 0.6 to 1.1 eV too narrow, and can close.", "With spin–orbit coupling a gap in r²SCAN+rVV10 is usually too narrow, unless the bands are inverted, so it needn't be nearer the real one than the gap without."], "caution": "Some of these results are doubtful; see the notes after them.", "values": {"host_band_gap_eV": 0.82, "stable_charges": [0, -1, -2, -3], "further_charges_may_be_stable": true, "transition_levels": [{"charges": "0/-1", "above_valence_band_eV": null, "below_conduction_band_eV": null}, {"charges": "-1/-2", "above_valence_band_eV": null, "below_conduction_band_eV": null}, {"charges": "-2/-3", "above_valence_band_eV": 0.75, "below_conduction_band_eV": 0.07}]}, "structure": {"cell": {"a": 5.786, "c": 11.838}, "sites": [["Cu", "4d", 0, 0.5, 0.25], ["Be", "2a", 0, 0, 0], ["Si", "2b", 0, 0, 0.5], ["Te", "8i", 0.244, 0.244, 0.1245]], "relaxed_in": "r²SCAN+rVV10", "starting_structure": "a calculated one, made by putting other elements into a structure from the Materials Project or the Crystallography Open Database and relaxing it with the learned potential PET-OMat"}, "ground_state": {"method": "r²SCAN+rVV10", "program": "our DFT code", "energy_above_hull_meV_per_atom": 33, "magnetic_order": "none"}, "notes_on_the_results": {"notes": ["VASP then ran HSE06 on eight of the defect's structures and on the perfect cell, with the atoms held. Those are the states that were stable in r²SCAN or might become so, and the hybrid hasn't tested any other charge. The valence-band top is the perfect cell's highest level, moved by HSE06's own step from its k-point to the true top, and the gap of 0.8 eV is HSE06's by our DFT code. These values leave out spin–orbit coupling, which narrows the ground state's gap by 0.16 eV. The step from the perfect cell's highest filled level to the valence-band top is 0.40 eV, by two HSE06 runs in our DFT code on r²SCAN+rVV10's structures: the perfect supercell at its one k-point, and the crystal's own cell on a k-mesh. Having only one k-point shifts that level, usually downwards through the exact exchange, and counting the step from it cancels that error.", "A carrier that is widely spread in r²SCAN isn't shown to be localised in the hybrid. In so small a cell its exchange with itself and the size correction then make its level too deep, so that isn't settled. In our tests such acceptors came out 0.15 to 0.35 eV deeper than measured.", "A hybrid can put a charge's structures and spins in another order than r²SCAN+rVV10 does, and tends to favour bonds between anions. So any other one that r²SCAN+rVV10 had relaxed was to be repeated too, if by r²SCAN+rVV10's differences of energy it would come within 0.2 eV of being stable in HSE06, or within 0.8 eV where it has more such bonds than r²SCAN+rVV10's choice. That added two runs, at a charge of 0, but none of them changes the stable states.", "As the Fermi level rises through the gap, the defect's charge goes from 0 to −1, then −2, then −3. (0/−1) isn't settled: at a charge of 0, a further hole may well be held like the one before it, but this method can't show by how much. (−2/−3) lies 0.75 eV above the valence-band top and 0.07 eV below the conduction-band bottom. It isn't known whether the defect can turn positive.", "At a charge of −3, with one unpaired electron and 43% of the atoms' spin on three Te, its 4 nearest Te (at first 2.56 Å away) move about 0.1 Å inwards. At a charge of −2, its 4 nearest Te (at first 2.56 Å away) move about 0.1 Å inwards. At a charge of −1, with one unpaired electron and 38% of the atoms' spin on two Te, its 4 nearest Te (at first 2.56 Å away) move about 0.15 Å inwards.", "At a charge of −2 or above, the vacancy's holes can bond the anions around it in many ways. So further starting structures brought those anions together, or moved one towards the empty site. The most promising new structures, if any, were also relaxed in r²SCAN+rVV10, and count where it finds them clearly lower. A still lower one isn't ruled out. That near the conduction-band bottom, and at so high a charge, (−2/−3) may not lie in the gap at all, given the error of the correction for the cell's size. Not every starting structure settled in the search for a distortion that traps a hole at a charge of −2, so a lower state at a charge of −1 may have been missed.", "These further numbers aren't settled. Another state at a charge of 0 isn't counted, since a carrier is held only weakly or loosely, and a distortion that wasn't calculated might trap it. If it is counted, then by HSE06's own states, at +2, +1, 0, −1, −2, −3 and −4, (0/−1) lies 0.07 eV above the valence-band top.", "The study in r²SCAN has these doubts, which the hybrid hasn't tested. With the Fermi level at the conduction-band bottom, Be on Si's site and a distant vacancy of Be together cost 1.9 eV less, so there this vacancy may turn into such a pair.", "Separate calculations, on this crystal or similar ones, suggest that, at a charge of 0, −1, −2, −3 or −4, the vacancy may have a lower structure than this search found, in which an atom of another element has left its own site for the empty one. So the values that this is estimated to change most aren't given, and others may be off by some tenths of an eV. The other values and notes are for the structures that were found, which may persist behind a barrier that wasn't calculated."]}, "run_times": {"this_property": ["Our DFT code, r²SCAN single point, 2 runs (8 atoms): 6 s (75 k-points) and 17 s (200 k-points) on 4 vCPUs.", "Our DFT code, r²SCAN single point with band energies, 3 runs (8 atoms): from 8 s (5×5×5 k-mesh, bands at 4 k-points) to 18 s (147 k-points, bands at 71 k-points) on 4 vCPUs, summing to 35 s.", "Our DFT code, HSE06 single point with band energies (8 atoms, 75 k-points, bands at 3 k-points): 89 s on 16 vCPUs (AMD EPYC).", "Our DFT code, HSE06 single point (8 atoms, 75 k-points): 22 s on 16 vCPUs (AMD EPYC).", "Our DFT code, r²SCAN DFPT Γ-point phonons, permittivity and Born charges with their ground state (8 atoms, 200 k-points, further k-points of its own for the field's response): 2.7 min on 4 vCPUs (AMD EPYC 9R45).", "pydefect, finite-size charge corrections, 47 runs: 1 to 4 s each on 4 vCPUs, summing to 1.8 min.", "Our DFT code, HSE06 single point of the perfect supercell for the step to the valence-band top (48 atoms, 1 k-point): 11 s on 16 vCPUs (Intel Xeon).", "Our DFT code, HSE06 single point with band edges for the step to the valence-band top (8 atoms, 125 k-points): 18 s on 16 vCPUs (Intel Xeon).", "Its runs, timed or not, include those on the perfect crystal, and the semilocal search for the defect's structures."]}}